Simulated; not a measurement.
{"formula": "Ac2CdMnO6", "space_group": "C2/m", "property": "refractive index and optical absorption", "method": {"name": "r²SCAN+U by independent particles, moved to HSE06's gap, without excitons, local fields, phonons or spin–orbit coupling", "program": "dft", "known_error": "We have no test on magnets, and in our tests on 54 other crystals with direct gaps over 1.2 eV, it missed the refractive index measured below the gap by 3% on average."}, "notes": ["In a magnet one shift for all transitions is crude, and those within an ion's own shell, which colour many such crystals, are missing.", "The onsets share the error of HSE06's gap. In our tests on 44 magnetic insulators of 3d metals, HSE06 missed the measured gap, mostly an edge of absorption, by 0.7 eV on average, and was usually too wide.", "The remaining notes are on the crystal's structure and ground state.", "In our tests on oxides, the gap in r²SCAN with a U missed measured ones by 0.5 eV on average, and was about as often too wide as too narrow.", "r²SCAN+U can choose the wrong magnetic order, or give one to a crystal that really has none."], "values": {"refractive_index_at_long_wavelengths": 2.26, "electronic_permittivity": 5.09, "refractive_index_at_589_nm": 2.35, "refractive_index_at_589_nm_by_polarisation": {"at 19° from b": 2.34, "at 33° from a": 2.35, "at 7° from c": 2.38}, "birefringence_at_long_wavelengths": 0.034, "birefringence_at_589_nm": 0.04, "abbe_number": 16, "onset_of_direct_absorption_at_1_per_μm_eV": 3.45, "onset_above_band_gap_eV": 0.17, "onset_of_direct_absorption_at_10_per_μm_eV": 3.65, "direct_absorption_at_589_nm_per_μm": 0, "efficiency_of_an_ideal_solar_cell_0.5_μm_thick_by_direct_absorption_percent": 1.4}, "structure": {"cell": {"a": 9.891, "b": 5.69, "c": 5.835, "beta": 124.79}, "sites": [["Cd", "2a", 0, 0, 0], ["Mn", "2d", 0, 0.5, 0.5], ["Ac", "4i", 0.2475, 0, 0.7395], ["O", "4i", 0.2721, 0, 0.1909], ["O", "8j", 0.0469, 0.265, 0.3207]], "relaxed_in": "r²SCAN+U (U = 1.7 eV on Mn)", "starting_structure": "a calculated one from the Alexandria database"}, "ground_state": {"method": "r²SCAN+U", "program": "dft", "energy_above_hull_meV_per_atom": 0, "magnetic_order": "antiferromagnetic"}, "notes_on_the_results": {"notes": ["Every transition is moved up by 0.96 eV, which makes the least direct gap 3.45 eV, as in HSE06. The band gap in HSE06 is 3.28 eV, and without phonons nothing is absorbed between the two.", "The transition across r²SCAN+U's least direct gap is weak: its Kane energy 2|p|²/m is 0.32 eV, as a mean over polarisations. The first transition at that point whose mean Kane energy is 1 eV or more lies 0.89 eV higher.", "The polarisations' onsets lie close together: their spread, from where one reaches 1 per μm to where all do, is 0.06 eV.", "Up to 10 eV, the mean ε₂, smoothed by 0.1 eV, has peaks of 5.5 at 4.3 eV, 5.3 at 6.1 eV and 5.2 at 8.8 eV."]}, "run_times": {"this_property": ["HSE06 single point with band energies (20 atoms, 24 k-points, bands at 7 k-points, spin-polarised): 49 s on 32 vCPUs (Intel Xeon).", "r²SCAN+U single point with independent-particle optics, 2 runs (20 atoms, 168 k-points, spin-polarised): 92 s (1 k-point for the optics, 87 empty bands) and 74 min (117 empty bands, k·p interpolation between the k-points) on 16 vCPUs (AMD EPYC).", "Together these used 21 vCPU-hours."]}}